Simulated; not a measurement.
{"material": "amorphous SiO₂/largely crystalline HfO₂ with an oxide layer of 50% Po and 50% Ta", "family": "dipole layers between amorphous silica and largely crystalline hafnia", "design": {"dopant": "Po", "codopant": "Ta", "share": 50}, "added_cations_1e14_per_cm2": {"Po": 3.63, "Ta": 3.63}, "method": "Learned potentials made this structure. NEP89 quenched the two films, and PET-MAD relaxed them, and then, with every mass set to 25 u, melted the middle of the stack at 5000 K, held it at 3200 K for 4.5 ps, cooled it to 1400 K in 9 ps and then to 100 K, and relaxed it. r²SCAN at 500 eV (PAW, Γ point, dipole correction) then relaxed it for up to 12 steps, towards 0.12 eV/Å. Atoms tagged 0 stayed where the potentials put them, and those tagged 2 moved as one body. The undoped stacks' and crystalline oxides' values were calculated beforehand in the DFT code, with the same PAW files. A threshold shift is the vacuum step of a blank, which is the same stack with a layer of HfO₂, less this stack's.", "check_against_measurements": "This method missed its check: for six elements, differences between mean shifts were 0.32 V off, where 0.25 was allowed and predicting no change gives 0.44. That supports a large change's direction, and not its size. The other quantities are unchecked. No measured shift was compared for Po.", "limits": "There is no silicon channel, gate metal or fixed charge, and the layer was put at the interface by hand. The potentials have no explicit long-range electrostatics. PET-MAD's energies favour large dipoles more than r²SCAN's do, so it probably exaggerates differences between layers. The slab's free faces can set its gap. The melt's height is fixed by an assumed volume for each oxide, which the added thickness mostly repeats.", "note": "This is one small glass. Its step scatters from glass to glass by 0.6 to 1.2 V, depending on the layer, so only the mean of many is a prediction. A state's shares are as the DFT code divides it among the atoms, and another division would give other shares.", "zero_of_the_shifts": "The blank only adds HfO₂ to HfO₂, which should shift nothing, yet its vacuum step lies 0.26 ± 0.05 V from that of the stack with no layer, for an unknown cause. So the zero of these shifts is unsure by about that much, and those from the blank were mostly more negative than the measured ones.", "threshold_shift_of_all_cells_V": {"mean": -0.796, "standard_error": 0.076, "cells": 125, "mean_from_the_stack_with_no_layer": -0.512}, "r2SCAN": {"vacuum_step_hafnia_less_silica_eV": 0.648, "slab_gap_eV": 2.509, "highest_filled_state_shares": {"O": 0.95, "Si": 0.0, "Hf": 0.04, "Ta": 0.01, "Po": 0.0}, "lowest_empty_state_shares": {"O": 0.42, "Si": 0.0, "Hf": 0.01, "Ta": 0.07, "Po": 0.5}, "threshold_shift_V": -1.444, "largest_force_left_eV_per_angstrom": 0.093, "dopants": {"Po": {"effective_coordination_number": 3.82, "oxygen_bond_angstrom": 2.077, "share_of_its_oxygens_on_Si": 0.27, "share_of_its_oxygens_on_Hf": 0.2}, "Ta": {"effective_coordination_number": 4.86, "oxygen_bond_angstrom": 1.941, "share_of_its_oxygens_on_Si": 0.0, "share_of_its_oxygens_on_Hf": 0.6}}, "Si_O_Si_bridges": 46, "oxygens_on_one_Si": 4, "O_O_bonds": 0}, "structure_from_the_learned_potentials": {"cell_angstrom": [10.5, 10.5, 30.0], "elements": "O Si O O Si O O O Si O O O Si Si O O Si O O Si Si Si O O O O O O O Si Si O O Si O Si Si O Si O O O O O O O Si O O Si O Si O Si O Si O O O Si O O O Si O O Si Si O O O O O O Hf O O Hf O Hf O Hf O O Hf O O O O O O Hf O O Hf Hf O O Hf O Hf O O O O O O Hf Hf Hf O Hf O Hf Hf O Hf O O O O Hf O O O Hf Hf O O Hf O O O Hf O O Hf O O O Hf O O O O Ta O Ta O O O Po Po O Po O Po O O O O O Ta O Ta O O O O O", "tags": "11101001111001111000000001101101110011010000100011111010011010010000101122212222121121212211212111112211211111222112112211221221122212111222122111111111111111111111111111", "positions_angstrom": [[0.539, 8.578, 12.519], [9.828, 9.558, 12.108], [5.953, 6.129, 9.335], [5.727, 4.44, 7.466], [4.959, 9.596, 10.651], [9.86, 3.636, 6.067], [4.069, 10.345, 7.805], [7.748, 7.776, 10.572], [0.703, 1.696, 11.893], [6.767, 3.668, 9.645], [6.117, 9.373, 11.742], [3.89, 1.062, 5.463], [5.192, 7.603, 6.251], [5.935, 3.044, 12.603], [0.897, 4.736, 10.091], [3.241, 5.784, 9.352], [1.617, 6.038, 9.433], [2.062, 2.992, 5.815], [9.553, 6.292, 6.225], [6.739, 4.906, 8.624], [4.602, 10.347, 6.26], [10.162, 10.208, 6.692], [0.714, 2.523, 8.003], [4.682, 3.587, 5.378], [3.867, 2.398, 7.721], [8.475, 9.028, 12.806], [2.217, 1.568, 12.451], [0.279, 1.008, 5.895], [8.931, 2.19, 9.586], [8.566, 8.692, 9.518], [3.622, 2.554, 6.102], [1.495, 7.224, 10.544], [4.792, 1.976, 12.221], [7.269, 8.279, 12.048], [6.201, 0.14, 6.428], [4.479, 6.776, 9.094], [1.196, 7.146, 12.17], [0.742, 1.371, 10.323], [4.22, 1.172, 8.747], [3.325, 1.721, 9.998], [7.399, 4.626, 5.49], [4.439, 8.884, 5.553], [8.222, 4.952, 7.938], [5.248, 6.187, 5.456], [5.384, 0.377, 9.693], [1.017, 6.368, 7.932], [5.783, 4.693, 5.874], [9.318, 7.638, 8.56], [0.126, 5.907, 12.326], [10.42, 4.6, 11.405], [2.462, 6.837, 13.126], [3.533, 1.262, 11.551], [10.232, 0.577, 12.582], [8.778, 4.847, 6.391], [3.687, 10.138, 11.521], [7.301, 9.563, 6.93], [8.658, 9.953, 6.151], [0.21, 3.204, 12.2], [3.038, 4.619, 18.582], [10.303, 7.266, 7.316], [7.331, 2.563, 11.864], [10.142, 0.188, 8.247], [4.367, 7.405, 7.621], [8.017, 3.167, 10.524], [7.586, 9.566, 8.533], [0.325, 8.695, 6.662], [10.347, 1.604, 9.014], [0.586, 2.57, 6.387], [8.889, 4.483, 10.912], [6.732, 8.081, 6.528], [9.534, 9.572, 10.494], [4.513, 8.124, 10.059], [8.78, 9.396, 22.607], [5.281, 6.674, 22.806], [1.782, 8.148, 24.192], [1.736, 10.349, 19.205], [3.523, 1.752, 24.616], [0.028, 0.311, 23.086], [5.274, 4.144, 22.61], [0.028, 5.56, 23.093], [8.055, 2.435, 15.981], [5.283, 8.147, 24.197], [3.52, 5.308, 20.93], [5.228, 2.36, 18.918], [7.029, 0.31, 23.093], [3.656, 7.954, 20.61], [7.027, 1.749, 24.621], [7.065, 5.296, 21.041], [0.031, 9.443, 24.559], [1.779, 6.673, 22.804], [7.256, 8.585, 16.882], [8.84, 3.862, 20.447], [1.777, 1.424, 22.8], [8.593, 7.768, 18.935], [8.775, 2.896, 24.197], [1.798, 8.873, 20.513], [4.902, 1.093, 14.88], [8.61, 5.252, 18.985], [7.013, 1.32, 19.28], [6.536, 0.621, 17.152], [1.775, 2.895, 24.193], [7.034, 9.443, 24.569], [4.544, 6.114, 14.518], [8.778, 2.316, 19.003], [3.53, 7.003, 24.616], [5.325, 10.354, 19.085], [6.183, 3.327, 14.152], [5.154, 3.852, 20.434], [0.052, 1.216, 19.238], [3.733, 6.488, 19.046], [0.027, 1.748, 24.617], [3.529, 5.56, 23.091], [8.78, 6.674, 22.805], [3.469, 1.172, 19.278], [1.765, 4.044, 20.251], [8.778, 1.426, 22.804], [10.376, 6.543, 18.986], [1.82, 7.219, 19.158], [3.533, 9.446, 24.568], [0.032, 7.001, 24.62], [1.799, 2.343, 18.628], [8.75, 9.106, 20.556], [5.286, 9.394, 22.611], [5.279, 1.422, 22.807], [6.979, 2.835, 20.663], [8.782, 8.147, 24.194], [7.028, 5.559, 23.094], [0.052, 5.321, 20.888], [0.626, 2.846, 16.159], [3.528, 0.31, 23.09], [7.018, 4.192, 24.571], [1.785, 9.395, 22.606], [5.462, 7.91, 18.728], [5.275, 2.898, 24.196], [7.07, 0.081, 20.945], [10.46, 8.0, 20.596], [5.299, 9.079, 20.609], [8.769, 4.146, 22.613], [7.032, 7.0, 24.622], [1.775, 4.144, 22.61], [7.059, 6.49, 19.447], [0.02, 4.192, 24.567], [3.524, 4.195, 24.568], [0.153, 2.772, 20.592], [3.718, 0.117, 17.34], [5.64, 9.419, 17.282], [0.662, 4.728, 18.432], [2.928, 6.826, 15.396], [4.739, 9.07, 15.613], [2.15, 8.531, 15.306], [5.416, 4.478, 11.985], [4.774, 6.317, 12.551], [9.681, 1.446, 15.443], [10.332, 0.069, 20.937], [3.188, 10.437, 15.408], [3.706, 6.904, 17.04], [5.765, 2.497, 16.017], [1.814, 5.399, 15.841], [9.041, 9.824, 15.417], [3.511, 3.085, 16.352], [8.668, 10.268, 18.868], [3.395, 2.727, 20.64], [1.948, 3.838, 17.048], [6.688, 7.04, 12.907], [9.121, 9.191, 17.165], [10.283, 0.49, 17.21], [5.487, 5.293, 19.008], [10.365, 7.84, 17.241], [3.616, 0.013, 20.972], [6.996, 7.972, 20.888]]}, "structure_after_r2SCAN": {"cell_angstrom": [10.5, 10.5, 30.0], "elements": "O Si O O Si O O O Si O O O Si Si O O Si O O Si Si Si O O O O O O O Si Si O O Si O Si Si O Si O O O O O O O Si O O Si O Si O Si O Si O O O Si O O O Si O O Si Si O O O O O O Hf O O Hf O Hf O Hf O O Hf O O O O O O Hf O O Hf Hf O O Hf O Hf O O O O O O Hf Hf Hf O Hf O Hf Hf O Hf O O O O Hf O O O Hf Hf O O Hf O O O Hf O O Hf O O O Hf O O O O Ta O Ta O O O Po Po O Po O Po O O O O O Ta O Ta O O O O O", "tags": "11101001111001111000000001101101110011010000100011111010011010010000101122212222121121212211212111112211211111222112112211221221122212111222122111111111111111111111111111", "positions_angstrom": [[0.548, 8.552, 12.524], [9.837, 9.527, 12.103], [5.951, 6.125, 9.331], [5.727, 4.44, 7.466], [4.954, 9.596, 10.648], [9.86, 3.636, 6.067], [4.069, 10.345, 7.805], [7.721, 7.785, 10.576], [0.697, 1.678, 11.888], [6.767, 3.654, 9.627], [6.107, 9.393, 11.744], [3.89, 1.062, 5.463], [5.192, 7.603, 6.251], [5.954, 2.97, 12.645], [0.888, 4.728, 10.085], [3.235, 5.791, 9.352], [1.609, 6.034, 9.435], [2.062, 2.992, 5.815], [9.553, 6.292, 6.225], [6.739, 4.906, 8.624], [4.602, 10.347, 6.26], [10.162, 10.208, 6.692], [0.714, 2.523, 8.003], [4.682, 3.587, 5.378], [3.867, 2.398, 7.721], [8.471, 9.025, 12.793], [2.207, 1.552, 12.443], [0.279, 1.008, 5.895], [8.929, 2.183, 9.575], [8.559, 8.683, 9.524], [3.622, 2.554, 6.102], [1.459, 7.224, 10.525], [4.792, 1.94, 12.198], [7.244, 8.286, 12.06], [6.201, 0.14, 6.428], [4.479, 6.776, 9.094], [1.204, 7.118, 12.161], [0.741, 1.361, 10.317], [4.22, 1.172, 8.747], [3.318, 1.712, 9.99], [7.399, 4.626, 5.49], [4.439, 8.884, 5.553], [8.222, 4.952, 7.938], [5.248, 6.187, 5.456], [5.381, 0.376, 9.684], [1.017, 6.368, 7.932], [5.783, 4.693, 5.874], [9.318, 7.638, 8.56], [0.114, 5.894, 12.315], [10.406, 4.587, 11.4], [2.504, 6.762, 13.036], [3.521, 1.247, 11.548], [10.231, 0.55, 12.567], [8.778, 4.847, 6.391], [3.665, 10.122, 11.495], [7.301, 9.563, 6.93], [8.658, 9.953, 6.151], [0.203, 3.187, 12.18], [3.057, 4.317, 18.59], [10.303, 7.266, 7.316], [7.337, 2.509, 11.853], [10.142, 0.188, 8.247], [4.367, 7.405, 7.621], [8.002, 3.146, 10.524], [7.586, 9.566, 8.533], [0.325, 8.695, 6.662], [10.347, 1.604, 9.014], [0.586, 2.57, 6.387], [8.875, 4.466, 10.905], [6.732, 8.081, 6.528], [9.552, 9.541, 10.489], [4.525, 8.114, 10.066], [8.792, 9.082, 22.645], [5.293, 6.359, 22.845], [1.794, 7.833, 24.23], [1.757, 10.046, 19.253], [3.535, 1.438, 24.654], [0.04, -0.003, 23.124], [5.286, 3.83, 22.648], [0.04, 5.246, 23.131], [8.014, 2.102, 15.94], [5.295, 7.833, 24.235], [3.527, 4.987, 20.949], [5.251, 2.062, 18.938], [7.041, -0.005, 23.132], [3.692, 7.632, 20.661], [7.039, 1.435, 24.659], [7.081, 4.97, 21.068], [0.043, 9.128, 24.598], [1.791, 6.359, 22.842], [7.278, 8.286, 16.9], [8.853, 3.552, 20.496], [1.79, 1.109, 22.838], [8.621, 7.464, 18.959], [8.787, 2.582, 24.235], [1.831, 8.564, 20.565], [4.964, 0.787, 14.839], [8.633, 4.941, 19.035], [7.03, 1.011, 19.33], [6.529, 0.322, 17.173], [1.787, 2.581, 24.232], [7.046, 9.129, 24.608], [4.556, 5.932, 14.511], [8.792, 2.015, 19.044], [3.542, 6.689, 24.654], [5.351, 10.043, 19.111], [6.149, 3.131, 14.21], [5.181, 3.539, 20.481], [0.071, 0.918, 19.293], [3.748, 6.178, 19.118], [0.039, 1.434, 24.655], [3.541, 5.246, 23.129], [8.792, 6.36, 22.844], [3.482, 0.87, 19.318], [1.781, 3.738, 20.296], [8.79, 1.112, 22.842], [10.399, 6.24, 19.043], [1.841, 6.918, 19.2], [3.545, 9.131, 24.606], [0.044, 6.687, 24.659], [1.809, 2.041, 18.651], [8.771, 8.795, 20.603], [5.298, 9.08, 22.649], [5.291, 1.108, 22.845], [6.993, 2.51, 20.705], [8.794, 7.833, 24.232], [7.04, 5.244, 23.133], [0.077, 5.014, 20.908], [0.582, 2.594, 16.188], [3.54, -0.005, 23.128], [7.03, 3.877, 24.609], [1.797, 9.08, 22.645], [5.496, 7.606, 18.755], [5.287, 2.583, 24.234], [7.079, -0.239, 20.972], [10.484, 7.698, 20.639], [5.328, 8.774, 20.656], [8.781, 3.832, 22.651], [7.045, 6.685, 24.66], [1.787, 3.83, 22.648], [7.084, 6.176, 19.489], [0.033, 3.877, 24.605], [3.536, 3.88, 24.606], [0.177, 2.469, 20.631], [3.737, -0.192, 17.373], [5.662, 9.097, 17.327], [0.675, 4.436, 18.441], [2.966, 6.609, 15.476], [4.758, 8.775, 15.631], [2.168, 8.298, 15.337], [5.489, 4.43, 12.044], [4.793, 6.23, 12.589], [9.696, 1.15, 15.522], [10.329, -0.236, 20.965], [3.264, 10.183, 15.45], [3.732, 6.679, 17.103], [5.79, 2.158, 16.035], [1.918, 5.117, 15.855], [9.083, 9.543, 15.463], [3.455, 2.634, 16.361], [8.667, 9.958, 18.895], [3.412, 2.414, 20.664], [1.959, 3.531, 17.09], [6.642, 7.062, 12.91], [9.144, 8.886, 17.212], [10.314, 0.204, 17.264], [5.503, 4.988, 19.058], [10.403, 7.555, 17.274], [3.638, -0.308, 20.993], [7.021, 7.652, 20.922]]}, "run_times": ["melt and quench of 2 cells with the learned potential PET-MAD, 64 runs (170 atoms): 2,126 to 9,686 s each on 4 vCPUs (AMD EPYC, Intel Xeon).", "r²SCAN relaxation, 126 runs (170 atoms): 477 to 2,727 s each on 16 vCPUs (AMD EPYC, Intel Xeon).", "HSE06 single point, 4 runs (170 atoms): 732 to 1,342 s each on 16 vCPUs (AMD EPYC, Intel Xeon)."]}